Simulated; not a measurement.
{"formula": "FeNiAs", "space_group": "P4/nmm", "property": "relaxed structure and formation energy", "method": {"name": "r²SCAN", "program": "dft", "known_error": "On magnetic metals in our tests, it missed measured formation enthalpies by 0.08 eV per atom and volumes by 2% on average. Its competing phases and elements may have used any of our builds. Put on one zero, their energies agreed within 0.13 meV per atom in nine of ten, but about one magnetic run in fifty ended in another state."}, "notes": ["A learned potential took the relaxation's first steps, and DFT finished it. No distortion of lower symmetry was looked for, except any that an order of spins or orbitals brings, so the crystal may be unstable against one.", "The hull is built from a list of measured and predicted phases of these elements, in the same method. Most of those were relaxed by a learned potential and then loosely by DFT, which in a few left the potential's cell as it was.", "In our tests the cohesive energies of 22 transition metals missed by 0.4 eV per atom on average, and a compound carries its elements' errors in proportion.", "The states at the Fermi level are averaged over about 0.1 eV.", "r²SCAN puts the magnetic metals Cr, Fe and Co too low in energy beside many of their compounds, so one that has been made can seem unstable, most of all where that element is among its competing phases. In our tests, the formation energies of CoSb, Co₂P, Zr₂Co, HfCo₂, FeGe, FeSi and Cr₃Si lay about 0.1 to 0.2 eV per atom above measured ones, but those of Pt's alloys with Cr or Fe (CrPt₃, FePt, FePt₃ and Fe₃Pt) lay about as far below.", "In square sheets of Fe in tetrahedra, r²SCAN gives moments that are too large, and often a gap. Real crystals with such sheets are mostly metals, with smaller moments or, as in FeSe and LiFeAs, no magnetic order.", "r²SCAN can give a metal moments that are too large, or that the real one lacks, and can choose the wrong order."], "structure": {"origin_choice": 2, "cell": {"a": 3.564, "c": 6.094}, "sites": [["Fe", "2a", 0.75, 0.25, 0], ["Ni", "2c", 0.25, 0.25, 0.3098], ["As", "2c", 0.25, 0.25, 0.7001]], "relaxed_in": "r²SCAN", "before_relaxation": {"source": "a calculated one from the Alexandria database", "space_group": "P4/nmm", "origin_choice": 2, "cell": {"a": 3.608, "c": 5.869}, "sites": [["Fe", "2a", 0.75, 0.25, 0], ["Ni", "2c", 0.25, 0.25, 0.3232], ["As", "2c", 0.25, 0.25, 0.7233]]}}, "values": {"formation_energy_eV_per_atom": -0.127, "energy_above_hull_meV_per_atom": 77, "cohesive_energy_eV_per_atom": 4.19, "band_gap_eV": 0.0, "states_at_fermi_level_per_eV_per_atom": 0.69, "unenhanced_sommerfeld_coefficient_mJ_per_K2_per_mol_of_atoms": 1.62, "density_g_per_cm3": 8.13, "volume_Å3_per_atom": 12.9, "magnetic_order": "ferromagnetic", "kind_of_order_is_decided_in_this_method": true, "net_moment_μB_per_formula_unit": 2.68, "dimensions_of_bonding": 3, "is_polar": false, "nearest_neighbours_Å": {"Ni–As": 2.38, "Fe–Fe": 2.52}, "neighbours": {"Fe": "4 Fe at 2.52 Å, 4 As at 2.55 Å and 4 Ni at 2.60 Å", "Ni": "5 As (1 at 2.38 and 4 at 2.52 Å) and 4 Fe at 2.60 Å", "As": "5 Ni (1 at 2.38 and 4 at 2.52 Å) and 4 Fe at 2.55 Å"}, "shortest_distances_of_other_pairs_Å": {"Ni–Ni": 3.42}, "lowest_mixture_of_other_formulas": [{"formula": "Ni11As8", "space_group": "P4_12_12", "share_of_atoms": 0.485, "formation_energy_eV_per_atom": -0.309, "structure_is_from": "the Materials Project"}, {"formula": "Fe14As", "space_group": "P-1", "share_of_atoms": 0.357, "formation_energy_eV_per_atom": -0.029, "structure_is_from": "our own calculations"}, {"formula": "NiAs2", "space_group": "Pnnm", "share_of_atoms": 0.158, "formation_energy_eV_per_atom": -0.28, "structure_is_from": "the Materials Project"}], "energy_above_that_mixture_meV_per_atom": 77}, "notes_on_the_results": {"notes": ["Through its 4 As, Fe shares edges with 4 Fe and 4 Ni, and corners with 4 Fe (Fe–As–Fe 89°) and 12 Ni. Through its 5 As, Ni shares edges with 4 Fe and 8 Ni, and corners with 12 Fe and 4 Ni (Ni–As–Ni 177°).", "The formation energy is relative to ferromagnetic bcc Fe, ferromagnetic fcc Ni and black As (not its usual form).", "Another structure of this formula, one built by analogy with a form of MnNiAs, in space group P-62m, lies 4 meV per atom below the crystal, which counts as a tie, and has nearly the same volume."]}, "run_times": {"relaxation_and_ground_state": ["The learned potential PET-OMat, first guess at the structure, which DFT may not use (6 atoms): 11 s on 4 vCPUs (AMD EPYC).", "r²SCAN single point, 12 runs: from 4 s (6 atoms, 392 k-points, light settings) to 35 s (6 atoms, 1,152 k-points, spin-polarised) on 4 vCPUs, summing to 2.5 min.", "r²SCAN single point, 8 runs (spin-polarised): from 14 s (12 atoms, 216 k-points, light settings) to 90 s (24 atoms, 320 k-points) on 16 vCPUs, summing to 4.5 min.", "r²SCAN relaxation, 7 runs (spin-polarised): from 14 s (6 atoms, 512 k-points, 7 steps) to 1.8 min (24 atoms, 120 k-points, 6 steps) on 16 vCPUs (Intel Xeon), summing to 5.2 min.", "r²SCAN single point with band energies (6 atoms, 1,152 k-points, bands at 260 k-points, spin-polarised): 18 s on 16 vCPUs (Intel Xeon).", "Together these used 2.9 vCPU-hours."]}}